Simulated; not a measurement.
{"formula": "Ba5Ta4O15", "space_group": "P-3m1", "property": "point defect", "of": {"defect": "interstitial H"}, "method": {"name": "HSE06 supercell at one k-point, with the atoms held where r²SCAN left them after a search in PBEsol, and corrected for its size", "program": "VASP 6.6.1, with our DFT code for the band gap and the permittivities, and pydefect 0.10.1 for the correction", "known_error": "This sort of defect wasn't checked systematically, but donors' levels deeper than 0.1 eV were 0.3 eV from measured ones on average, and anion vacancies' 0.5 eV."}, "notes": ["Charges from +1 to −1 were calculated, in a supercell of 72 atoms whose images lie 10.0 Å apart. There, at one mean-value k-point, away from Γ, VASP relaxed eleven defect structures with PBEsol, and then, with r²SCAN, the best at each charge that the defect held. A relaxation stops, often at its first step in the second functional, once it is predicted to gain under 4 meV more in the first or 8 meV in the second, and that gain is counted. One that runs out of steps may have up to 50 meV left. The size correction (after Kumagai and Oba) uses a static permittivity of 19 to 49 by axis.", "Only its likeliest places were calculated, so a lower one may have been missed. Only the nearest neighbours are listed, so longer bonds may be left out.", "In such a compound of Ta, HSE06's gap may be too wide as well as too narrow, and the levels' depths err with it.", "The remaining notes are on the crystal's structure and ground state.", "In a wide-gap oxide of Ti, V, Nb, Ta, Mo or W, the gap in r²SCAN is typically 0 to 15% below the measured edge of absorption, by our tests.", "With spin–orbit coupling a gap in r²SCAN is usually too narrow, so it needn't be nearer the real one than the gap without."], "caution": "Some of these results are doubtful; see the notes after them.", "values": {"host_band_gap_eV": 4.53, "stable_charges": null, "transition_levels": [{"charges": "+1/-1", "above_valence_band_eV": null, "below_conduction_band_eV": null}]}, "structure": {"cell": {"a": 5.8, "c": 11.85}, "sites": [["Ba", "1a", 0, 0, 0], ["Ba", "2d", "1/3", "2/3", 0.2114], ["Ba", "2d", "1/3", "2/3", 0.5681], ["Ta", "2c", 0, 0, 0.3137], ["Ta", "2d", "1/3", "2/3", 0.8962], ["O", "3e", 0.5, 0, 0], ["O", "6i", 0.1633, 0.8367, 0.3859], ["O", "6i", 0.1689, 0.8311, 0.8093]], "relaxed_in": "r²SCAN", "starting_structure": "a measured one from the Crystallography Open Database"}, "ground_state": {"method": "r²SCAN", "program": "our DFT code", "energy_above_hull_meV_per_atom": 0, "magnetic_order": "none"}, "notes_on_the_results": {"notes": ["VASP then ran HSE06 on three of the defect's structures and on the perfect cell, with the atoms held. Those are the states that were stable in r²SCAN or might become so, and the hybrid hasn't tested any other charge. The valence-band top is the perfect cell's highest level, moved by r²SCAN's step from its k-point to the true top, and the gap of 4.5 eV is HSE06's by our DFT code. These values leave out spin–orbit coupling, which narrows the ground state's gap by 0.11 eV.", "As the Fermi level rises through the gap, the defect's charge seems to go from +1 to −1. (+1/−1) isn't settled: at a charge of 0, the study in r²SCAN, with self-interaction taken out, traps its electron, and the hybrid binds it less than that study does, and by under 0.6 eV if at all, on a structure from that study. Whatever that state's energy, the charges +1 and −1 cross 4.24 eV above the valence-band top and 0.29 eV below the conduction-band bottom, so the donor level is at least that deep. The charge of −1 may not be stable at all, since the state at a charge of 0 may lie lower.", "Counting from the valence-band top, the study from r²SCAN's energies, in the same gap, has (+1/0) at 4.17 eV; (0/−1) unsettled at 4.22 eV. That study's energy at a charge of 0 isn't plain r²SCAN's, whose self-interaction tends to spread a carrier. The trapped electron's energy is taken from its orbital, as calculated in the same structure without that carrier. Not all of that study's levels are settled.", "At a charge of +1, it has 1 O at 0.99 Å. At a charge of −1, it has 1 Ta at 1.67 Å and 1 Ba at 2.25 Å.", "With self-interaction taken out, the study in r²SCAN traps an electron 0.36 eV from the conduction-band bottom, at a charge of 0. Methods can differ by half an eV or more on such a carrier, even on one structure.", "These further numbers aren't settled. A state at a charge of 0 isn't counted, since a carrier is bound less than in r²SCAN with its self-interaction taken out. If it is counted, then by HSE06's own states, at +1, 0 and −1, the metastable (+1/0) lies 0.12 eV below the conduction-band bottom. The energy of so spread an electron depends on the cell. At its one k-point, the perfect crystal's lowest empty level lies 0.07 eV above the conduction-band bottom, and the electron gains up to 0.13 eV by exchange with itself."]}, "run_times": {"this_property": ["Our DFT code, HSE06 single point with band energies (24 atoms, 36 k-points, bands at 1 k-point): 71 s on 16 vCPUs (AMD EPYC).", "Our DFT code, r²SCAN single point with band energies (24 atoms, 75 k-points, bands at 4 k-points): 15 s on 4 vCPUs (AMD EPYC).", "Our DFT code, r²SCAN DFPT Γ-point phonons, permittivity and Born charges with their ground state (24 atoms, 36 k-points, further k-points of its own for the field's response): 56 s on 16 vCPUs (AMD EPYC).", "pydefect, finite-size charge corrections, 17 runs: 2 to 4 s each on 4 vCPUs, summing to 40 s.", "Its runs, timed or not, include those on the perfect crystal, and the semilocal search for the defect's structures."]}}